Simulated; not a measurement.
{"material": "amorphous B₄₉N₂₇Si₁₈C₆ at 2.467 g/cm³", "family": "covalent amorphous films", "design": {"base": "B", "second": "N", "second_percent": 27, "third": "C", "third_percent": 6, "fourth": "Si", "fourth_percent": 18, "packing": 86}, "nominal_atomic_percent": {"B": 49.0, "C": 6.0, "N": 27.0, "Si": 18.0}, "method": "One cell of this glass, which learned potentials quenched from the melt and DFT then relaxed. One cell's values scatter about the glass's. Springs hindered gas molecules from forming while it was hot, and where there is Si they also hinder any O from bonding to C or H. The density is an input. So fast a quench leaves far more dangling bonds than a real film has, and the composition may really crystallise or unmix. VASP then calculated the cells in r²SCAN+rVV10 at one k-point, without spin. A learned potential proposes how the ions follow a strain or a field, and directions in which it slides are pinned. That can leave one cell's modulus a fifth too high. The moduli are Voigt's averages, an upper bound. Neighbours are counted within 0.4 Å of the sum of their covalent radii but not across four-membered rings, and their means are over the atoms other than hydrogen. The mean bond length averages each kind of bond's median, and leaves out bonds to hydrogen. The formation energy is from the elements' crystals and molecules, with no correction. The electrons' responses are plain r²SCAN's. The spectrum is of independent electrons on a finer mesh, with the empty bands raised by HSE06's shift. The index is at 633 nm, from ε∞ in a finite field, with that spectrum's dispersion.", "check_against_measurements": {"summary": "Against measurements on deposited films, at their measured densities, this method's mean error, and its root-mean-square error in a change, were: Young's modulus 15% high and 31% (9 cases, and 4 with no value); index 31% high and 76% (10 cases, and 7 with no value); dielectric constant κ 4% low and 23% (13 cases, and 1 with no value). Over amorphous materials of all sorts, they were 1% high and 2% for 50 bond lengths, and 1% high and 13% for 53 coordination numbers. The index did no better than predicting no change. No formation energy or thermal conductivity was compared.", "properties": {"Young's modulus": {"bar": "missed, with an error in a change of 31%, against a bar of 22% and 143% for predicting no change", "least_change_taken_as_resolved": "37%"}, "dielectric constant κ": {"bar": "missed, with an error in a change of 23%, against a bar of 15% and 40% for predicting no change", "least_change_taken_as_resolved": "27%"}, "mean bond length": {"bar": "missed, with an error in a change of 2.7% among films, against a bar of 2% and 22% for predicting no change", "least_change_taken_as_resolved": "4%"}, "mean coordination number": {"bar": "missed, with an error in a change of 13% (15% among films), against a bar of 10% and 69% for predicting no change", "least_change_taken_as_resolved": "17%"}}, "failed": {"refractive index": "an error in a change of 76%, against a bar of 3.5% and 18% for predicting no change"}}, "atoms_in_the_cell": {"B": 49, "C": 6, "N": 27, "Si": 18}, "density_g_per_cm3": 2.467, "youngs_modulus_gpa": 219.351, "mean_coordination": 4.0, "mean_bond_length_angstrom": 1.746, "formation_energy_ev_per_atom": -0.255, "pressure_gpa": -1.197, "bulk_modulus_gpa": 137.383, "shear_modulus_gpa": 88.886, "hse06_gap_between_levels_at_gamma_ev": 0.515, "failures": ["It gave no response to a field. Its gap in r²SCAN is under 0.25 eV, which is too narrow for a finite field."], "structure_from_the_learned_potential": {"cubic_cell_side_angstrom": 10.0, "positions_angstrom": {"B": [[7.463, 3.26, 3.629], [0.82, 2.885, 8.171], [4.735, 5.896, 0.597], [9.382, 7.125, 4.968], [4.619, 0.191, 0.478], [3.18, 3.18, 6.103], [9.614, 8.398, 8.727], [0.211, 5.604, 4.537], [2.196, 4.251, 9.964], [2.021, 7.966, 1.653], [3.356, 9.45, 8.389], [0.994, 9.637, 4.069], [9.247, 6.69, 8.219], [9.832, 8.513, 3.956], [8.176, 7.559, 9.311], [3.395, 1.188, 2.199], [3.53, 7.245, 7.329], [4.143, 8.374, 4.892], [9.655, 5.294, 2.76], [6.168, 4.34, 3.093], [8.452, 6.462, 2.289], [8.497, 6.011, 3.888], [2.211, 1.026, 6.771], [0.867, 8.846, 2.51], [0.747, 0.519, 8.166], [0.479, 9.147, 0.103], [7.219, 4.867, 4.31], [6.694, 3.092, 2.062], [8.114, 3.33, 1.054], [0.958, 8.624, 7.122], [5.985, 7.321, 3.395], [6.873, 5.966, 2.961], [6.0, 0.953, 6.189], [6.085, 1.558, 1.851], [4.766, 2.071, 6.278], [5.71, 3.622, 8.413], [3.875, 4.413, 0.034], [6.77, 9.259, 1.227], [8.291, 7.877, 3.662], [4.439, 5.676, 8.885], [8.954, 4.191, 4.055], [9.894, 3.539, 2.56], [6.844, 2.448, 7.598], [4.106, 6.472, 4.844], [2.019, 0.285, 2.887], [9.31, 0.319, 4.155], [8.246, 7.231, 6.258], [6.834, 6.006, 8.031], [1.458, 2.989, 3.062]], "C": [[4.463, 7.398, 3.621], [8.156, 5.965, 7.167], [9.938, 4.247, 5.325], [2.016, 1.791, 2.162], [9.389, 2.493, 1.391], [3.205, 7.301, 5.802]], "N": [[4.178, 8.301, 8.186], [1.842, 2.884, 9.374], [1.703, 8.101, 0.277], [6.873, 8.305, 3.92], [3.381, 2.008, 7.093], [7.693, 3.082, 6.609], [0.646, 7.352, 8.058], [4.531, 3.405, 5.732], [4.679, 1.108, 1.635], [7.441, 8.447, 6.456], [9.691, 9.491, 7.616], [0.962, 1.735, 7.289], [6.836, 7.179, 8.913], [2.103, 9.668, 7.598], [9.742, 9.286, 1.486], [6.93, 0.93, 7.511], [1.197, 5.282, 9.977], [3.171, 6.144, 8.246], [9.821, 3.874, 8.201], [5.516, 9.055, 0.512], [5.687, 5.09, 8.176], [7.122, 0.546, 1.752], [4.551, 3.31, 9.307], [3.747, 0.499, 9.349], [8.648, 0.792, 5.312], [0.739, 0.536, 9.617], [8.073, 4.537, 0.274]], "Si": [[8.211, 9.949, 6.794], [6.097, 9.009, 5.395], [7.459, 2.063, 5.198], [8.868, 4.288, 6.785], [1.363, 7.937, 5.326], [1.802, 6.726, 9.216], [3.48, 6.675, 2.19], [5.294, 7.688, 9.478], [1.702, 5.074, 2.952], [6.582, 5.087, 1.179], [0.964, 1.861, 0.64], [2.878, 0.106, 4.758], [8.828, 0.817, 2.208], [8.391, 8.094, 1.242], [5.227, 4.767, 4.837], [3.435, 2.114, 8.864], [1.516, 3.394, 4.972], [9.512, 5.077, 9.441]]}}, "structure_relaxed_by_dft": {"cubic_cell_side_angstrom": 10.0, "positions_angstrom": {"B": [[7.413, 3.26, 3.639], [0.809, 2.858, 8.139], [4.749, 5.879, 0.608], [9.416, 7.087, 4.992], [4.653, 0.21, 0.422], [3.163, 3.177, 6.1], [9.619, 8.377, 8.726], [0.16, 5.539, 4.536], [2.171, 4.249, 9.955], [2.023, 7.992, 1.67], [3.364, 9.439, 8.375], [0.928, 9.665, 4.1], [9.257, 6.691, 8.206], [9.863, 8.452, 3.935], [8.197, 7.489, 9.373], [3.514, 1.555, 1.954], [3.515, 7.235, 7.345], [4.073, 8.424, 4.894], [9.634, 5.248, 2.766], [6.135, 4.334, 3.109], [8.445, 6.418, 2.304], [8.469, 5.991, 3.934], [2.216, 1.005, 6.716], [0.897, 8.893, 2.526], [0.756, 0.506, 8.146], [0.455, 9.16, 0.107], [7.224, 4.848, 4.336], [6.751, 3.107, 2.074], [8.152, 3.334, 1.062], [0.973, 8.608, 7.146], [5.964, 7.305, 3.401], [6.854, 5.955, 2.957], [5.973, 0.933, 6.297], [6.177, 1.606, 1.786], [4.788, 2.127, 6.394], [5.685, 3.639, 8.402], [3.859, 4.398, 0.056], [6.787, 9.254, 1.225], [8.294, 7.865, 3.678], [4.437, 5.663, 8.902], [8.975, 4.167, 4.073], [9.982, 3.515, 2.541], [6.794, 2.464, 7.573], [4.078, 6.463, 4.848], [1.899, 0.377, 2.978], [9.325, 0.312, 4.142], [8.262, 7.227, 6.263], [6.833, 5.999, 8.041], [1.489, 2.932, 3.083]], "C": [[4.43, 7.412, 3.633], [8.157, 5.96, 7.191], [9.933, 4.181, 5.34], [2.074, 1.748, 2.111], [9.422, 2.498, 1.391], [3.172, 7.287, 5.811]], "N": [[4.197, 8.283, 8.179], [1.829, 2.891, 9.359], [1.706, 8.138, 0.29], [6.861, 8.299, 3.925], [3.382, 2.021, 7.116], [7.647, 3.1, 6.598], [0.658, 7.35, 8.087], [4.526, 3.407, 5.759], [4.749, 1.214, 1.528], [7.412, 8.437, 6.463], [9.692, 9.462, 7.614], [0.951, 1.716, 7.266], [6.845, 7.153, 8.955], [2.112, 9.64, 7.607], [9.728, 9.301, 1.479], [6.944, 0.946, 7.471], [1.18, 5.286, 9.981], [3.184, 6.135, 8.282], [9.811, 3.845, 8.187], [5.519, 9.067, 0.521], [5.671, 5.096, 8.164], [7.159, 0.563, 1.669], [4.542, 3.323, 9.329], [3.764, 0.503, 9.328], [8.655, 0.773, 5.314], [0.739, 0.532, 9.598], [8.081, 4.526, 0.241]], "Si": [[8.23, 9.916, 6.775], [6.084, 8.963, 5.394], [7.499, 2.053, 5.196], [8.854, 4.286, 6.784], [1.386, 8.025, 5.355], [1.809, 6.746, 9.261], [3.453, 6.677, 2.189], [5.297, 7.691, 9.498], [1.689, 5.036, 2.936], [6.609, 5.024, 1.164], [0.947, 1.861, 0.6], [2.803, 0.165, 4.787], [8.856, 0.795, 2.197], [8.411, 8.079, 1.274], [5.21, 4.744, 4.828], [3.412, 2.125, 8.863], [1.514, 3.343, 4.977], [9.511, 5.07, 9.4]]}}, "run_times": ["melt and quenches on learned NEPs in LAMMPS, and an anneal on PET-MAD-S 1.6, 6 runs (100 atoms): 6,175 to 6,387 s each on 4 vCPUs (AMD EPYC).", "r²SCAN+rVV10 relaxation in VASP, 6 runs (100 atoms): 437 to 1,070 s each on 16 vCPUs (AMD EPYC, Intel Xeon).", "r²SCAN response to a field in VASP, with no result: 64 s on 16 vCPUs (AMD EPYC).", "r²SCAN+rVV10 elastic constants in VASP, 6 runs (100 atoms): 476 to 1,314 s each on 16 vCPUs (AMD EPYC, Intel Xeon).", "HSE06 levels in VASP, 4 runs (100 atoms): 56 to 113 s each on 16 vCPUs (AMD EPYC).", "r²SCAN optical spectrum in VASP, 4 runs (100 atoms): 206 to 463 s each on 16 vCPUs (AMD EPYC, Intel Xeon).", "r²SCAN response to a field in VASP, 3 runs (100 atoms): 968 to 1,512 s each on 16 vCPUs (AMD EPYC).", "r²SCAN+rVV10 force constants in VASP, 3 runs (100 atoms): 589 to 650 s each on 16 vCPUs (AMD EPYC, Intel Xeon)."]}